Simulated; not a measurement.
{"material": "amorphous Al₄₉Si₃₃B₁₈ oxynitride with 39% N", "family": "silicate glasses and oxynitrides", "design": {"base": "Al", "second": "Si", "second_percent": 33, "third": "B", "third_percent": 18, "fourth": null, "fourth_percent": 0, "nitrogen": 39}, "nominal_atomic_percent": {"Al": 20.47, "B": 7.52, "N": 22.7, "O": 35.51, "Si": 13.79}, "method": "One cell of this glass, which learned potentials quenched from the melt and DFT then relaxed. One cell's values scatter about the glass's. Springs kept the hot anions from pairing. So fast a quench leaves more disorder than a real glass has, and the composition may really crystallise or unmix. VASP then calculated the cells in r²SCAN+rVV10 at one k-point, without spin. A cell counts as relaxed if no force is over 0.15 eV/Å. A learned potential proposes how the ions follow a strain or a field, and directions in which it slides are pinned. That can leave one cell's modulus a fifth too high. The moduli are Voigt's averages, an upper bound. Neighbours are counted within 1.32 times the cation's usual distance to its three nearest anions, and their means are over the cations. The mean bond length averages each kind of bond's median. The formation energy is from the elements' crystals and molecules, whose runs had their own cutoff and k-meshes, with no correction. The electrons' responses are plain r²SCAN's. The spectrum is of independent electrons on a finer mesh, with the empty bands raised by HSE06's shift. Tauc's line is fitted where α is 30,000 to 200,000 per cm, and no gap is given where it ends well below the cells' lowest transitions. The index is at 633 nm, from ε∞ in a finite field, with that spectrum's dispersion.", "check_against_measurements": {"summary": "Against measurements on dense films and bulk glasses of oxides and oxynitrides, this method's mean error, and its root-mean-square error in a change, were: density 1% low and 5% (45 cases); Young's modulus 18% low and 21% (29 cases); index 1% high and 3% (34 cases); dielectric constant κ 3% low and 37% (76 cases); Tauc gap 13% low and 23% (31 cases, and 1 with no value). Over amorphous materials of all sorts, they were 1% high and 2% for 50 bond lengths, and 1% high and 13% for 53 coordination numbers. No formation energy or thermal conductivity was compared.", "properties": {"density": {"bar": "met", "least_change_taken_as_resolved": "12%"}, "Young's modulus": {"bar": "missed, with an error in a change of 21% (23% among films), against a bar of 11% and 64% for predicting no change", "least_change_taken_as_resolved": "26%"}, "refractive index": {"bar": "missed, with an error in a change of 4.1% among films, against a bar of 3.5% and 19% for predicting no change", "least_change_taken_as_resolved": "7%"}, "dielectric constant κ": {"bar": "missed, with an error in a change of 37% (45% among films), against a bar of 15% and 90% for predicting no change", "least_change_taken_as_resolved": "57%"}, "Tauc gap": {"bar": "missed, with an error in a change of 23%, against a bar of 9% and 39% for predicting no change", "least_change_taken_as_resolved": "26%"}, "mean bond length": {"bar": "missed, with an error in a change of 2.7% among films, against a bar of 2% and 22% for predicting no change", "least_change_taken_as_resolved": "4%"}, "mean coordination number": {"bar": "missed, with an error in a change of 13% (15% among films), against a bar of 10% and 69% for predicting no change", "least_change_taken_as_resolved": "17%"}}}, "caution": "Some of these results are doubtful; see the notes after them.", "atoms_in_the_cell": {"Al": 20, "B": 7, "N": 23, "O": 34, "Si": 14}, "density_g_per_cm3": 2.823, "youngs_modulus_gpa": 153.236, "mean_coordination": 4.073, "mean_bond_length_angstrom": 1.746, "formation_energy_ev_per_atom": -2.168, "bulk_modulus_gpa": 107.781, "shear_modulus_gpa": 60.661, "failures": [], "structure_from_the_learned_potential": {"cubic_cell_side_angstrom": 10.388, "positions_angstrom": {"Al": [[7.869, 1.178, 7.012], [2.267, 0.844, 2.132], [3.777, 8.854, 0.838], [2.406, 6.338, 10.204], [1.616, 4.061, 5.025], [7.609, 5.575, 1.71], [7.32, 0.227, 2.716], [5.173, 4.208, 0.709], [5.174, 2.14, 8.589], [7.949, 3.07, 2.405], [6.078, 9.616, 9.086], [7.632, 8.767, 5.136], [3.375, 8.769, 5.024], [1.561, 7.083, 6.638], [5.466, 0.34, 6.185], [0.359, 3.702, 2.621], [8.828, 8.408, 2.662], [5.364, 7.057, 10.109], [3.624, 8.68, 8.0], [3.797, 5.798, 5.988]], "B": [[1.25, 8.445, 1.862], [0.677, 10.326, 3.367], [6.516, 6.919, 7.305], [7.773, 7.437, 0.194], [8.614, 9.347, 9.053], [9.116, 0.716, 1.52], [5.153, 5.291, 3.408]], "N": [[3.991, 0.143, 5.174], [4.18, 5.607, 10.192], [10.047, 9.028, 8.992], [3.723, 0.116, 1.387], [10.37, 3.292, 9.463], [2.855, 2.793, 5.538], [1.623, 8.269, 5.158], [1.542, 0.853, 3.934], [6.29, 6.101, 2.974], [5.735, 6.347, 8.175], [1.808, 7.065, 8.625], [7.344, 7.497, 6.442], [8.936, 2.658, 6.693], [9.33, 4.43, 1.614], [4.501, 8.567, 9.587], [7.583, 8.521, 9.676], [8.732, 1.476, 2.642], [1.092, 9.821, 2.048], [7.016, 8.89, 3.396], [3.778, 4.616, 7.392], [10.125, 6.981, 7.059], [9.099, 7.551, 4.587], [1.505, 2.542, 1.522]], "O": [[7.724, 3.414, 4.132], [1.536, 0.818, 9.821], [5.234, 9.589, 7.491], [8.465, 7.245, 1.394], [9.94, 9.675, 3.925], [8.525, 5.124, 5.902], [6.121, 1.251, 2.034], [9.704, 6.137, 9.638], [1.333, 5.174, 0.552], [3.575, 2.088, 3.182], [7.259, 0.035, 5.704], [5.606, 3.73, 9.264], [5.572, 0.914, 9.853], [2.258, 7.848, 1.055], [9.691, 1.177, 0.404], [7.92, 0.027, 8.406], [2.041, 5.633, 5.664], [6.785, 3.958, 1.401], [4.17, 2.726, 0.88], [10.3, 3.738, 4.46], [3.491, 2.098, 8.183], [1.198, 3.515, 7.182], [2.175, 9.655, 7.84], [4.449, 7.967, 3.918], [4.38, 4.555, 2.391], [0.123, 1.061, 7.793], [5.207, 7.937, 1.453], [8.559, 9.815, 1.543], [6.128, 1.716, 7.17], [0.38, 7.637, 2.654], [3.626, 7.575, 6.518], [6.945, 6.308, 0.122], [4.709, 5.247, 4.662], [1.983, 4.255, 3.233]], "Si": [[0.097, 7.297, 8.678], [10.221, 4.774, 0.059], [0.912, 10.261, 8.611], [2.977, 1.392, 4.64], [8.804, 3.664, 5.288], [8.851, 6.676, 6.05], [4.887, 1.191, 1.011], [0.654, 2.028, 0.091], [10.291, 2.699, 7.79], [5.748, 7.733, 3.006], [3.085, 3.372, 2.3], [4.765, 5.035, 8.635], [0.27, 8.167, 4.296], [2.882, 3.178, 7.162]]}}, "structure_relaxed_by_dft": {"cubic_cell_side_angstrom": 10.331, "positions_angstrom": {"Al": [[7.763, 1.192, 7.03], [2.364, 0.871, 2.092], [3.867, 8.792, 0.847], [2.495, 6.34, 10.111], [1.386, 3.981, 5.117], [7.64, 5.439, 1.669], [7.409, 0.222, 2.902], [5.078, 4.164, 0.677], [5.111, 2.101, 8.686], [7.33, 2.793, 2.63], [6.086, 9.51, 8.981], [7.652, 8.755, 5.128], [3.391, 8.729, 4.964], [1.577, 7.047, 6.545], [5.401, 0.342, 6.158], [10.275, 3.331, 2.708], [8.817, 8.368, 2.621], [5.446, 7.004, 10.013], [3.548, 8.532, 7.963], [3.72, 5.714, 5.894]], "B": [[1.302, 8.421, 1.806], [0.702, 10.3, 3.296], [6.518, 6.954, 7.256], [7.811, 7.322, 0.158], [8.602, 9.265, 8.975], [9.079, 0.845, 1.496], [5.041, 5.252, 3.32]], "N": [[3.98, 0.172, 5.079], [4.224, 5.582, 10.08], [10.049, 9.002, 8.899], [3.881, 0.07, 1.529], [0.061, 3.339, 9.426], [2.798, 2.795, 5.512], [1.631, 8.272, 5.112], [1.513, 0.911, 3.882], [6.219, 5.998, 2.902], [5.752, 6.322, 8.086], [1.905, 7.109, 8.526], [7.384, 7.561, 6.454], [8.761, 2.711, 6.826], [9.333, 4.515, 1.58], [4.504, 8.492, 9.512], [7.603, 8.418, 9.598], [8.806, 1.691, 2.627], [1.166, 9.795, 1.996], [7.025, 8.812, 3.401], [3.75, 4.6, 7.338], [10.11, 6.857, 7.034], [9.094, 7.496, 4.56], [1.505, 2.522, 1.492]], "O": [[7.374, 3.186, 4.343], [1.575, 0.811, 9.755], [5.225, 9.448, 7.386], [8.403, 7.209, 1.41], [9.883, 9.637, 3.838], [8.285, 5.141, 5.835], [6.216, 1.342, 2.205], [9.792, 6.2, 9.665], [1.502, 5.138, 0.525], [3.504, 2.196, 3.111], [7.24, 0.122, 5.594], [5.665, 3.723, 9.153], [5.701, 0.806, 9.859], [2.331, 7.817, 1.031], [9.663, 1.203, 0.359], [7.884, 10.312, 8.324], [1.967, 5.583, 5.596], [6.656, 3.894, 1.468], [4.325, 2.578, 0.659], [9.991, 3.607, 4.558], [3.439, 2.111, 8.191], [1.126, 3.54, 7.069], [2.219, 9.664, 7.724], [4.431, 7.925, 3.822], [4.123, 4.561, 2.277], [0.148, 1.113, 7.735], [5.332, 7.899, 1.391], [8.499, 9.894, 1.604], [6.023, 1.66, 7.213], [0.405, 7.623, 2.588], [3.617, 7.487, 6.421], [7.006, 6.17, 0.064], [4.604, 5.157, 4.559], [1.612, 4.164, 3.318]], "Si": [[0.18, 7.29, 8.621], [10.273, 4.816, 0.16], [0.952, 10.239, 8.513], [2.955, 1.43, 4.587], [8.535, 3.616, 5.389], [8.816, 6.64, 6.028], [4.999, 1.155, 1.048], [0.705, 2.047, 0.051], [10.195, 2.744, 7.795], [5.768, 7.659, 2.966], [2.762, 3.492, 2.384], [4.805, 5.002, 8.535], [0.299, 8.121, 4.236], [2.861, 3.166, 7.129]]}}, "notes_on_the_results": {"known_limit": "Over the 6 cells of amorphous Al₄₉Si₃₃B₁₈ oxynitride with 39% N, 7 of the 46 B atoms have only two neighbours. The learned potential's fast quench often leaves such atoms, so boron's coordination here, and the properties that depend on it, needn't be a real glass's."}, "run_times": ["melt and quench on the learned potential PET-MAD-S 1.6 (with VASP's single points, to correct its pressure), 6 runs (98 to 103 atoms): 6,692 to 10,998 s each on 4 vCPUs (AMD EPYC).", "r²SCAN+rVV10 relaxation in VASP, 6 runs (98 to 103 atoms): 268 to 531 s each on 16 vCPUs (AMD EPYC).", "r²SCAN response to a field in VASP, 4 runs (98 to 103 atoms): 541 to 1,052 s each on 16 vCPUs (AMD EPYC, Intel Xeon).", "r²SCAN+rVV10 force constants in VASP, 4 runs (98 to 103 atoms): 542 to 632 s each on 16 vCPUs (AMD EPYC).", "r²SCAN+rVV10 elastic constants in VASP, 6 runs (98 to 103 atoms): 479 to 754 s each on 16 vCPUs (AMD EPYC, Intel Xeon).", "HSE06 levels in VASP, 4 runs (98 to 103 atoms): 77 to 130 s each on 16 vCPUs (AMD EPYC, Intel Xeon).", "r²SCAN optical spectrum in VASP, 4 runs (98 to 103 atoms): 243 to 653 s each on 16 vCPUs (AMD EPYC)."]}